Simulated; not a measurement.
{"formula": "TaFe2", "space_group": "P6_3/mmc", "property": "relaxed structure and ground state", "method": {"name": "r²SCAN", "program": "ABINIT 10.8.3", "in_general": "The crystal is relaxed with density functional theory in ABINIT, a plane-wave PAW code, using r²SCAN, a meta-GGA functional, with spin. DFT starts from a learned potential's guess (PET-MAD or PET-OMat) where that lies near the starting structure, and from the starting structure too where the guess goes far. A few collinear magnetic orders are tried wherever a moment survives, and the relaxation keeps the starting symmetry unless such an order lowers it. All this is at 0 K, for perfectly ordered crystals, without zero-point energy, spin–orbit coupling, a Hubbard U or long-range dispersion forces. ABINIT's PAW files are the JTH set, which was made with PBE.", "caveats": ["In our tests r²SCAN made most magnetic metals' net moments too large, a few by over half. A weak moment can be several times too large, and even a large one may not be real.", "r²SCAN puts the magnetic metals Cr, Fe and Co too low in energy beside many of their compounds, so one that has been made can seem unstable, most of all where that element is among its competing phases. In our tests, the formation energies of CoSb, Co₂P, Zr₂Co, HfCo₂, FeGe, FeSi and Cr₃Si lay about 0.1 to 0.2 eV per atom above measured ones, but those of Pt's alloys with Cr or Fe (CrPt₃, FePt, FePt₃ and Fe₃Pt) lay about as far below."]}, "notes": ["r²SCAN puts the magnetic metals Cr, Fe and Co too low in energy beside many of their compounds, so one that has been made can seem unstable, most of all where that element is among its competing phases. In our tests, the formation energies of CoSb, Co₂P, Zr₂Co, HfCo₂, FeGe, FeSi and Cr₃Si lay about 0.1 to 0.2 eV per atom above measured ones, but those of Pt's alloys with Cr or Fe (CrPt₃, FePt, FePt₃ and Fe₃Pt) lay about as far below.", "In our tests r²SCAN made most magnetic metals' net moments too large, a few by over half. A weak moment can be several times too large, and even a large one may not be real."], "values": {"volume_Å3_per_atom": 13.49, "density_g_per_cm3": 12.0, "formation_energy_eV_per_atom": -0.088, "band_gap_eV": 0.0, "magnetic_order": "ferromagnetic", "net_spin_moment_μB_per_formula_unit": 4.31, "largest_atomic_spin_moment_μB": 2.55}, "structure": {"cell": {"a": 4.862, "c": 7.909}, "sites": [["Ta", "4f", "1/3", "2/3", 0.0578], ["Fe", "2a", 0, 0, 0], ["Fe", "6h", 0.8307, 0.6614, 0.25]], "relaxed_in": "r²SCAN", "starting_structure": "a calculated one from the Materials Project", "before_relaxation": {"space_group": "P6_3/mmc", "cell": {"a": 4.865, "c": 7.906}, "sites": [["Ta", "4f", "1/3", "2/3", 0.0577], ["Fe", "2a", 0, 0, 0], ["Fe", "6h", 0.8307, 0.6614, 0.25]]}}, "notes_on_the_results": {"notes": ["Relaxed TaFe₂: space group P6_3/mmc, 12 atoms in the primitive cell, 13.49 Å³ per atom, 12.00 g/cm³", "Neighbours: Ta has 12 Fe (3 at 2.80, 3 at 2.84 and 6 at 2.87 Å) and 4 Ta (3 at 2.95 and 1 at 3.04 Å). Fe1 has 6 Fe at 2.44 Å and 6 Ta at 2.84 Å [icosahedron]. Fe2 has 6 Fe (2 at 2.39, 2 at 2.44 and 2 at 2.47 Å) and 6 Ta (2 at 2.80 and 4 at 2.87 Å) [icosahedron].", "Formation energy: −0.088 eV per atom, from bcc Ta (space group Im-3m) and ferromagnetic bcc Fe (space group Im-3m).", "Magnetism: ferromagnetic, with a net moment of 4.31 μB per formula unit (μ₀M = 1.241 T). The moments within atomic spheres, whose radii are about 0.4 of each atom's shortest bond and so grow with it, are Ta −0.27, Fe1 2.55, Fe2 2.45 μB. The opposed moments on Ta are too small to count in the order's name, and over 0.5 μB they would make it ferrimagnetic.", "This is the lowest state found from eight collinear starts (three more did not converge). On the structure relaxed from parallel spins, rougher runs with fewer k-points give the states these energies in meV per Fe, by the share of pairs that are opposed: parallel, 0; 2/3 of Fe2–Fe2 at 2.39 Å, none of Fe1–Fe2 at 2.44 Å and 1/3 of Fe2–Fe2 at 4.21 Å, +53; none of Fe2–Fe2 at 2.39 Å, half of Fe1–Fe2 at 2.44 Å and half of Fe2–Fe2 at 4.21 Å, +54. With each relaxed and with the full k-points, the best other state lies 45 meV per Fe higher. The list leaves out further states, from +130 up.", "Band gap (r²SCAN): none, so it is a metal. The density of states at the Fermi level, averaged over about 0.1 eV, is 0.82 per eV per atom. Its spin polarisation is 36%, in favour of the majority spin."]}, "run_times": {"this_calculation": ["ABINIT, r²SCAN single point, 12 runs: from 4.8 min (12 atoms, 196 k-points, light settings) to 6.2 h (24 atoms, 96 k-points, spin-polarised, light settings) on 16 vCPUs, summing to 23 h.", "The learned potential PET-OMat, finite-difference Hessian to precondition DFT's relaxation, 3 runs: from 7 s to 13 s (both of those: 12 atoms) on 4 vCPUs, summing to 28 s.", "ABINIT, r²SCAN relaxation, 3 runs (spin-polarised): from 30 min (12 atoms, 144 k-points, 4 steps) to 6.3 h (24 atoms, 60 k-points, 5 steps) on 16 vCPUs (AMD EPYC), summing to 9.5 h.", "ABINIT, r²SCAN single point, with its SCF unconverged, 2 runs (12 atoms, 196 k-points, spin-polarised, light settings): 6.2 to 6.5 h each on 16 vCPUs (AMD EPYC).", "ABINIT, check of an input that wasn't run, unfinished: 1 s on 16 vCPUs (AMD EPYC).", "ABINIT, r²SCAN single point, unfinished, 2 runs (24 atoms, 96 k-points, spin-polarised, light settings): 8.0 h each on 16 vCPUs (AMD EPYC).", "ABINIT, r²SCAN single point with band energies (12 atoms, 320 k-points, bands at 88 k-points, spin-polarised): 27 min on 16 vCPUs (AMD EPYC).", "Together these used 982 vCPU-hours."]}}